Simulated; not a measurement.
{"formula": "Li2CO3", "space_group": "C2/c", "property": "the electronic and static permittivities, Born charges and optical vibrations at Γ", "method": {"name": "the dielectric response, starting from the crystal as relaxed in HSE06+D3", "program": "our DFT code", "run_in": "HSE06+D3", "as_run": ["Our DFT code calculated the response to a field and the vibrations at Γ by perturbation theory in HSE06+D3, for the relaxed crystal. The force constants come from a coarser k-mesh than usual, and are corrected by the change that r²SCAN shows between the two."], "by_quantity": ["birefringence: HSE06+D3, of the electrons alone, at long wavelengths; in size", "refractive index: HSE06+D3, of the electrons alone, at long wavelengths"], "in_general": "Perturbation theory gives the electronic permittivity and, except in most magnets, the Born charges. Where it can't take the ground state's functional, another stands in. Harmonic vibrations give the ions' part. Against measurements, r²SCAN's electronic permittivity was typically 5% off (HSE06's 2%), at worst 31% high or 66% low, and the top frequency 3%. Across 120 crystals, r²SCAN's static permittivity was typically 4% off below 20, and 21% above. Our DFT code gives the electrons' response and force constants. A repeat uses VASP. Our own scripts take slopes where runs give only forces or Berry phases, impose symmetry and sum rules, find the modes, and apply Gonze and Lee's formulas."}, "notes": ["Our DFT code calculated the response to a field and the vibrations at Γ by perturbation theory in HSE06+D3, for the relaxed crystal. The force constants come from a coarser k-mesh than usual, and are corrected by the change that r²SCAN shows between the two."], "structure": {"cell": {"a": 8.269, "b": 4.926, "c": 6.056, "beta": 114.83}, "sites": [["Li", "8f", 0.1964, 0.055, 0.3339], ["C", "4e", 0, 0.5683, 0.25], ["O", "4e", 0, 0.825, 0.25], ["O", "8f", 0.147, 0.4373, 0.3121]], "relaxed_in": "HSE06+D3", "starting_structure": "a measured one from the Crystallography Open Database"}, "values": {"electronic_permittivity": 2.31, "static_permittivity": 5.2, "refractive_index": 1.521, "birefringence": 0.138, "lowest_optical_vibration_at_Γ_in_cm⁻¹": 101, "highest_vibration_at_Γ_without_the_longitudinal_shift_in_cm⁻¹": 1542, "highest_vibration_at_Γ_with_the_longitudinal_shift_in_cm⁻¹": 1683}, "notes_on_the_results": {"notes": ["Electronic permittivity ε∞, with the ions held: 2.45 along b, and from 2.04 to 2.45 in the plane of a and c, with a mean of 2.31. Well below the gap and above the vibrations, the mean gives a refractive index of 1.521, and the birefringence is 0.138.", "Born charges in e, as means over directions: Li +1.06, C +2.13 (principal values +0.54, +2.90 and +2.94), O1 −1.39 (principal values −2.30, −1.15 and −0.72), O2 −1.43 (principal values −2.34, −1.05 and −0.89).", "Static permittivity, with the ions free and the cell held: 4.72 along b, and from 4.80 to 6.21 in the plane of a and c, with a mean of 5.24. Of the 2.93 that the ions add to the mean, 0.64 comes from the vibration at 138 cm⁻¹ (kinetic energy 86% O and 13% Li), 0.64 from that at 366 cm⁻¹ (66% Li and 31% O) and 0.37 from that at 527 cm⁻¹ (82% Li and 15% O). The polar vibrations' mean frequency, weighted by what each adds and taken over inverse squares, is 254 cm⁻¹.", "Optical vibrations at Γ, without the longitudinal shift, run from 101 to 1542 cm⁻¹, and number 33. The lowest one's kinetic energy is 81% O and 12% C, and the highest one's 72% C and 27% O. With the field that a long polar wave brings, the highest frequency in any direction is 1683 cm⁻¹."]}, "run_times": {"this_calculation": ["Our DFT code, HSE06+D3 DFPT Γ-point phonons with their ground state (12 atoms, 60 k-points): 6.4 min on 16 vCPUs (AMD EPYC).", "Our DFT code, r²SCAN DFPT Γ-point phonons with their ground state, 2 runs (12 atoms): 48 s (72 k-points) and 2.1 min (60 k-points) on 16 vCPUs.", "Our DFT code, HSE06 single point (12 atoms, 24 k-points): 13 s on 16 vCPUs (AMD EPYC).", "Our DFT code, HSE06 DFPT permittivity and Born charges with their ground state (12 atoms, 24 k-points, 64-point k-mesh for the field's response in a reduced basis, 3×3×3 k-mesh for the exact exchange in that response): 24 min on 16 vCPUs (Intel Xeon).", "Together these used 9.0 vCPU-hours."]}}